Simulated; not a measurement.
{"formula": "Zr6NiZn2", "space_group": "P-62m", "property": "electric field gradients and quadrupole couplings", "method": {"name": "r²SCAN", "program": "our DFT code", "known_error": "In our tests on 74 crystals, none a known magnet or with a U, 83 quadrupole couplings lay typically 10% from the measured ones, but small ones can be far off, and in four salts with nearly degenerate d orbitals Fe's Mössbauer splittings were mostly 1.6 to 3 times too large."}, "notes": ["The gradients are for atoms at rest. Vzz is the tensor's principal value of largest size. A coupling is the size of eQVzz/h, for the isotope's tabulated quadrupole moment Q (Stone, IAEA, INDC(NDS)-0833, 2021). A site's number counts its element's sites in the structure's order.", "The gradient at Ni is less sure than the known error says. In our repeats of gradients over 0.3 × 10²¹ V/m² that passed our other checks, our DFT code's and VASP's sizes differed by over a quarter at 17 of 48 sites of Ni and 12 of 44 of Ir, against 4% of all others.", "The gradients are those of the magnetic state, whose order, uneven filling of the orbitals or slight distortion can give a site a gradient or an asymmetry that the structure's symmetry forbids. Where it makes a site's atoms differ, the largest is given. An NQR line leaves out the hyperfine field of that order, which would split it."], "caution": "Some of these results are doubtful; see the notes after them.", "structure": {"cell": {"a": 7.877, "c": 3.317}, "sites": [["Zr", "3f", 0.403, 0, 0], ["Zr", "3g", 0.7462, 0, 0.5], ["Ni", "1a", 0, 0, 0], ["Zn", "2d", "1/3", "2/3", 0.5]], "relaxed_in": "r²SCAN", "starting_structure": "a calculated one from the Alexandria database"}, "values": {"sites": {"Zr1": {"Vzz_1e21_V_per_m2": -6.1, "asymmetry": 0.11, "isotope": "91Zr", "quadrupole_coupling_size_MHz": 26.0, "highest_NQR_line_MHz": 7.77}, "Zr2": {"Vzz_1e21_V_per_m2": 3.98, "asymmetry": 0.15, "isotope": "91Zr", "quadrupole_coupling_size_MHz": 16.9, "highest_NQR_line_MHz": 5.06}, "Ni": {"Vzz_1e21_V_per_m2": 8.42, "asymmetry": 0.0, "isotope": "61Ni", "quadrupole_coupling_size_MHz": 33.0, "highest_NQR_line_MHz": 16.5}, "Zn": {"Vzz_1e21_V_per_m2": 6.41, "asymmetry": 0.0, "Vzz_axis": "along c", "isotope": "67Zn", "quadrupole_coupling_size_MHz": 18.9, "highest_NQR_line_MHz": 5.67}}}, "ground_state": {"method": "r²SCAN", "program": "our DFT code", "energy_above_hull_meV_per_atom": 21, "magnetic_order": "ferromagnetic", "kind_of_order_is_decided_in_this_method": false}, "notes_on_the_results": {"notes": ["At Zr1, Zr2 and Ni, a coarser mesh of k-points may change the gradient by up to a quarter, or by 0.04 × 10²¹ V/m² where it is small.", "The remaining notes are on the crystal's structure and ground state.", "The magnetic order is undecided, since the lowest states are too close to rank with confidence. DFT often gives a metal weak moments that the real one lacks, so this one's may not be real."]}, "run_times": {"this_property": ["Our DFT code, r²SCAN single point with electric field gradients, 2 runs (9 atoms, spin-polarised): 58 s (1,216 k-points) and 1.9 min (3,025 k-points) on 16 vCPUs (AMD EPYC)."]}}